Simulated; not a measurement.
{"formula": "YZnSn", "space_group": "P6_3/mmc", "property": "Seebeck coefficient against doping and temperature", "of": {"carriers": "electrons"}, "method": {"name": "Boltzmann equation at a constant relaxation time, on HSE06's bands with spin–orbit coupling, as our own script fitted them to its levels and r²SCAN's", "program": "The DFT code and BoltzTraP2 26.3.1", "known_error": "In our tests on five undoped semimetals at 300 K, it had the wrong sign in two, and missed the measured coefficients by 8 to 79 μV/K, while it gave another, Fe₂VAl, a false gap of about 1 eV. In later tests with the DFT code on ScAs and WSi₂, whose bands overlap by over 1 eV, it had the right signs, and missed their small coefficients by up to 7 μV/K. Our only test on a doped crystal whose bands overlap by over 0.1 eV in r²SCAN was Cu₃SbSe₄, which is really a semiconductor, and there it missed measured coefficients by up to 370 μV/K. Our checks add no k-points between the lines that a note describes, so a value can occasionally be off by several times what they show, above all where many bands cross near an edge, as in a supercell."}, "notes": ["Each mass is that of one parabolic band with as many electrons and the same conductivity or Seebeck coefficient. Those are of the electrons alone, and count the undoped crystal's own among them.", "The values without an axis are for grains of all orientations side by side.", "While one sign of carrier conducts, the coefficient depends on how the relaxation time changes with energy, and not on its length. The second set of values has scattering in proportion to the density of states, which in doped crystals missed measurements by more, nearly always falling short, and sometimes had the wrong sign. Among undoped semimetals it had the measured sign in CoSi, NbP, NbAs, TaAs and ScAs, but on r²SCAN's bands not in Fe₂VAl.", "Doping only moves the Fermi level in the static crystal's bands, which is crude at 10²¹ per cm³. Phonon drag and polarons are left out, and whether the crystal can be so doped or so heated isn't calculated."], "caution": "Some of these results are doubtful; see the notes after them.", "values": {"net_doping_per_cm3": [1e+18, 1e+19, 1e+20, 1e+21], "seebeck_coefficient_microvolt_per_K": {"300 K": [-11, -11, -11, -10], "600 K": [-19, -19, -19, -19], "900 K": [-25, -25, -26, -27]}, "seebeck_coefficient_with_scattering_by_density_of_states_microvolt_per_K": {"300 K": [-9, -9, -9, -5], "600 K": [-11, -11, -12, -9], "900 K": [-10, -10, -11, -10]}, "seebeck_coefficient_by_axis_microvolt_per_K": {"a": {"300 K": [-7, -7, -8, -9], "600 K": [-13, -13, -14, -17], "900 K": [-17, -17, -18, -23]}, "c": {"300 K": [null, null, null, null], "600 K": [null, null, null, null], "900 K": [-56, -56, -55, null]}}, "conductivity_over_relaxation_time_1e18_per_ohm_m_s": {"300 K": [110, 110, 110, 140], "600 K": [110, 110, 120, 140], "900 K": [110, 110, 120, 140]}, "conductivity_over_relaxation_time_by_axis_1e18_per_ohm_m_s": {"a": {"300 K": [130, 130, 130, 160], "600 K": [130, 130, 140, 160], "900 K": [140, 140, 140, 160]}, "c": {"300 K": [69, 70, null, 100], "600 K": [70, 70, null, 100], "900 K": [70, 70, 73, 100]}}, "undoped_seebeck_coefficient_microvolt_per_K": {"300 K": -11, "600 K": -19, "900 K": -25}, "undoped_seebeck_coefficient_with_scattering_by_density_of_states_microvolt_per_K": {"300 K": -9, "600 K": -11, "900 K": -10}, "undoped_seebeck_coefficient_by_axis_microvolt_per_K": {"a": {"300 K": -7, "600 K": -13, "900 K": -17}, "c": {"300 K": null, "600 K": null, "900 K": -56}}, "undoped_conductivity_over_relaxation_time_1e18_per_ohm_m_s": {"300 K": 110, "600 K": 110, "900 K": 110}, "undoped_conductivity_over_relaxation_time_by_axis_1e18_per_ohm_m_s": {"a": {"300 K": 130, "600 K": 130, "900 K": 140}, "c": {"300 K": 69, "600 K": 70, "900 K": 70}}, "undoped_carriers_of_each_sign_per_cm3": {"300 K": 7.4e+20, "600 K": 7.7e+20, "900 K": 8e+20}, "fermi_level_above_the_conduction_band_bottom_eV": {"300 K": [0.39, 0.39, 0.4, 0.55], "600 K": [0.38, 0.39, 0.4, 0.55], "900 K": [0.38, 0.38, 0.4, 0.54]}, "conductivity_mass_in_electron_masses": {"300 K": [0.33, 0.33, 0.33, 0.38], "600 K": [0.34, 0.34, 0.34, 0.39], "900 K": [0.35, 0.35, 0.35, 0.4]}, "seebeck_mass_in_electron_masses": {"300 K": [null, null, null, null], "600 K": [0.73, 0.73, 0.73, 0.76], "900 K": [0.74, 0.74, 0.74, 0.75]}, "highest_power_factor_over_relaxation_time_1e10_W_per_m_K2_s": {"300 K": null, "600 K": null, "900 K": 10}, "doping_at_that_power_factor_per_cm3": {"300 K": null, "600 K": null, "900 K": 1e+21}, "seebeck_coefficient_at_that_power_factor_microvolt_per_K": {"300 K": null, "600 K": null, "900 K": -27}, "overlap_of_these_bands_eV": 1.2}, "structure": {"cell": {"a": 4.454, "c": 16.166}, "sites": [["Y", "2a", 0, 0, 0], ["Y", "2b", 0, 0, 0.25], ["Zn", "4f", "1/3", "2/3", 0.1611], ["Sn", "4f", "1/3", "2/3", 0.6145]], "relaxed_in": "r²SCAN", "starting_structure": "a calculated one from the Materials Project"}, "ground_state": {"method": "r²SCAN", "program": "dft", "energy_above_hull_meV_per_atom": 0, "magnetic_order": "none"}, "notes_on_the_results": {"notes": ["The bands are r²SCAN's, corrected by a fit to HSE06's own levels at 46 k-points. Near the edges the fit misses a point that is left out of it by about 16 meV, on average.", "The bands have an overlap of 1.20 eV, against an overlap of 1.01 eV in r²SCAN with spin–orbit coupling. A narrow gap or an overlap can change much with the method, and these results with it. HSE06 was made self-consistent on a thin k-mesh, which can widen a narrow gap by about 0.05 eV.", "The sums count the calculated bands' states within 1.2 eV of the band edges, with BoltzTraP2's limit on the Fermi function's argument (fd._FD_XMAX) set to 60. For the second set, our script finds the mean squared velocity at each energy in bins of 0.005 meV, on up to eight randomly shifted k-meshes.", "BoltzTraP2 interpolated the bands from 2,036 k-points that symmetry leaves distinct, and misses further points in and around the overlap by about 4 meV. The crystal's lattice planes lie up to 16.2 Å apart, so each k-point near a band edge was put on a line of 12 across the zone, at right angles to those planes. As a check, the sums were repeated with lines of half as many, and with a Fourier series that is smoother from one line to the next, and on a coarser mesh of the interpolated bands, each time with other random shifts. That changes the given tables of Seebeck coefficients and conductivities by 5% or less, with a coefficient's size taken as at least 86 μV/K and at most 500. Any that it changes by over 5%, or doesn't give, is null, as is an axis's coefficient wherever its conductivity is. So is any mass or power factor that rests on one, or itself changes by over 10%, or whose best doping isn't settled.", "If the real crystal has a gap, even HSE06 may leave it too narrow or closed, since the structure was relaxed without one, which can move the bonds that set it.", "The undoped crystal's own electrons and holes change the coefficient by 10 μV/K or more up to 10²¹ per cm³ at 300 K, up to 10²¹ at 600 K and up to 10²¹ at 900 K, and the second set's often at heavier doping and lower temperature too. Those values hang on the overlap, and on giving electrons and holes the same relaxation time.", "The undoped values hang on the overlap, and the coefficient above all on the assumption that electrons and holes have the same relaxation time.", "The highest power factor is sought among the dopings of 10¹⁷ to 10²¹ per cm³ that give the coefficient the carriers' own sign, and leave the Fermi level within 0.5 eV of the overlap. At 900 K its coefficient is under 100 μV/K in size, so the carriers' own conduction of heat would leave a poor thermoelectric."]}, "run_times": {"this_property": ["r²SCAN+SOC single point with band energies, 27 runs (12 atoms, 243 k-points): from 16 s (bands at 4 k-points) to 1.9 min (bands at 94 k-points) on 16 vCPUs, summing to 27 min.", "Gaussian-process model of a hybrid's correction to the bands, 4 runs: 2 s each on 4 vCPUs (AMD EPYC), summing to 8 s.", "HSE06+SOC single point with band energies, 3 runs (12 atoms, 16 k-points, light settings): from 11 min (bands at 12 k-points) to 19 min (bands at 18 k-points) on 16 vCPUs (AMD EPYC), summing to 42 min.", "BoltzTraP2, band interpolation and Boltzmann transport, 4 runs (12 atoms, 21 bands): from 2.2 min to 3.9 min (both of those: 2,036 irreducible k-points) on 4 vCPUs (AMD EPYC), summing to 12 min.", "Together these used 19 vCPU-hours."]}}